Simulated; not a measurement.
{"property": "cleavage", "host": "Y", "host_structure": "hcp", "plane": "(1 0 -1 0)", "series": ["The cleavage of hcp Y", "The cleavage of hcp crystals on (1 0 -1 0)"], "definition": "The work of separation is the energy to part the crystal at a cut, per unit area, and so is the sum of the two new faces' energies. The rigid one moves the two sides apart with no atom relaxed, and the traction is its slope with the opening. The cut is the one with the lowest relaxed work that was found in the plane's own cell, and the lowest work also counts any wider cell that was searched. Griffith's toughness is the stress intensity at which a sharp mode-I crack on this plane releases the lowest work, by anisotropic elasticity in plane strain. It is given as a range over the directions of the crack's front. It leaves out lattice trapping and plastic flow, so a ductile metal's real toughness is far higher. The z axis is the plane's normal, so a slab's upper face is (1 0 -1 0).", "method": "r²SCAN in VASP 6.6.1 (a patched build), on 10 atoms that are 16.0 Å thick, in a cell of 3.69 × 5.69 Å, with about 12.5 Å of vacuum once they're apart. The learned potential PET-MAD ranked 3 cuts of the plane's own cell, and searched the lowest for other forms, in 96 relaxations from shakes and bursts of heat. It searched 3 doubled cells and the 2×2 one likewise, for reconstructions and stepped cuts, in 545 more. r²SCAN then relaxed the starts that are listed, and every value and structure here is DFT's. No atom was added or removed, and a reconstruction of a longer period would be missed. Proposed forms in which a layer peels off, or a whole dense plane of a clean face slides onto other sites, were left out, since in a metastable crystal they begin another phase. The slab's middle, with 2 of its atoms, was held as in the crystal. The rest was relaxed on 54 k-points, and the energy is on 150 k-points, with Methfessel–Paxton smearing of 0.16 eV and, where its faces differ, a dipole correction. A relaxation had that only if the slab has a gap and its two vacuum levels differ by over 1 eV. The closed cell has the same points in the plane, and its cut was opened by lengthening its third vector, with fewer points along that as it opens, which can move the curve's tail by up to 3% of the work. All values are from plane waves to 600 eV and the PAW dataset Y_sv. Stresses were corrected for the basis's Pulay stress. The clean cells were run without spin. PBEsol, RPBE and r²SCAN+rVV10 repeated the key energies, and the traction at r²SCAN's peak, as single points on its structures, strained to their own lattices, but for r²SCAN+rVV10, which is on r²SCAN's. The other functionals had the starting moments of r²SCAN's magnetic states, and tried no others. Bader's charges aren't given, since this crystal's density seems to have maxima between its atoms, each of which critic2 gives to one neighbour by chance. Neighbours are listed out to 4.34 Å, or to 1.22 times the nearest one's distance if that is more, and gaps are those on the k-mesh. There is no spin–orbit coupling, zero-point motion or temperature.", "known_errors": "The main method missed its check against published measurements, most of them taken from abstracts or at second hand: Griffith's toughness was off by 64% (1.3 MPa√m) at the median of 12 measured planes of metallic crystals, and too low in 9, as plastic flow adds to the real one, and the order was right in 60% of the pairs whose measurements differ by over 30%. The plane of lowest toughness was one that is seen to cleave most readily in 36 of 47 crystals. In a sample of planes, a finer k-mesh or a thicker slab moved the work by under 1%, but by 3% where a face reconstructs deeply. Single points in a second code, our DFT code, on the same structures gave most works within 2%, and all within about 4%. With dispersion a slab still attracts its images: twice the vacuum raised such functionals' works by up to 0.013 J/m², which is 3% of a layered crystal's. A harder search of the wider cells was then added wherever a wider form competes, except in metallic elements, but such a plane may have a still lower one. The traction is that of the cut of the lowest rigid work, and on the learned potential another cut's peak is over 10% lower in 4% of planes.", "doubts": ["r²SCAN gives the unstrained Y moments of up to 0.39 μB, which lower it by 30 meV an atom. It isn't a ferromagnet, so that was taken as the functional's error, and its own atoms were given no moments."], "rigid_work_of_separation_J_per_m2": {"r2SCAN": 2.15, "PBEsol": 2.22, "RPBE": 1.856, "r2SCAN+rVV10": 2.38}, "relaxed_work_of_separation_J_per_m2": {"r2SCAN": 2.08, "PBEsol": 2.15, "RPBE": 1.791, "r2SCAN+rVV10": 2.3}, "agreement_on_the_lowest_work": "The methods span 0.509 J/m², or 24% of their mean size.", "peak_traction_GPa": {"r2SCAN": 9.05, "PBEsol": 9.3, "RPBE": 7.9, "r2SCAN+rVV10": 9.48}, "agreement_on_the_traction": "The methods span 1.58 GPa, or 18% of their mean size.", "opening_at_the_peak_r2SCAN_ang": 1.05, "Griffith_toughness_r2SCAN_MPa_sqrt_m": [0.372, 0.375], "stiffness_along_the_normal_r2SCAN_GPa": 78, "cut": {"bonds_broken_in_the_cell": "2 Y–Y of 3.55 Å, 4 Y–Y of 3.69 Å", "outermost_atoms": "1 Y on both faces", "gap_between_its_atomic_planes_ang": 2.13, "bonds_broken_per_nm2": 28.6, "rigid_work_per_broken_bond_r2SCAN_eV": 0.47}, "perfect_crystal_r2SCAN": {"space_group": "P6_3/mmc (194)", "conventional_cell_to_which_the_indices_refer": {"a_ang": 3.686, "c_ang": 5.694, "gamma": 120.0}, "atoms": [{"element": "Y", "neighbours_ang": "6 Y at 3.555, 6 Y at 3.686"}]}, "rigid_opening_r2SCAN": {"columns": ["opening_ang", "energy_J_per_m2", "traction_GPa"], "rows": ["0 | 0.0 | -0.01", "0.15 | 0.026 | 3.3", "0.3 | 0.095 | 5.58", "0.45 | 0.19 | 7.01", "0.6 | 0.301 | 7.93", "0.8 | 0.467 | 8.7", "1.05 | 0.691 | 9.05", "1.4 | 1.002 | 8.52", "1.9 | 1.384 | 6.65", "2.6 | 1.754 | 3.99", "3.6 | 2.014 | 1.54", "apart | 2.151 | –"]}, "starts_on_the_coarser_mesh_r2SCAN": [{"start": "the rigid cut", "work_J_per_m2": 2.08, "ended": "as the one given"}, {"start": "the rigid cut", "cut": {"bonds_broken_in_the_cell": "8 Y–Y of 3.55 Å, 4 Y–Y of 3.69 Å", "outermost_atoms": "1 Y on both faces", "shape": "the sides interlock by 1.06 Å"}, "work_J_per_m2": 3.96}, {"start": "the rigid cut", "cut": {"bonds_broken_in_the_cell": "4 Y–Y of 3.55 Å, 4 Y–Y of 3.69 Å", "outermost_atoms": "1 Y on both faces", "gap_between_its_atomic_planes_ang": 1.06}, "work_J_per_m2": 2.75}, {"start": "a shake of the best", "work_J_per_m2": 2.08}], "relaxed_slab_r2SCAN": {"work_function_eV": 3.4, "outermost_atoms_of_either_face": [{"element": "Y", "depth_ang": 0.0, "moved_outwards_ang": -0.1, "moved_sideways_ang": 0.0, "neighbours_ang": "6 Y at 3.560, 2 Y at 3.686"}, {"element": "Y", "depth_ang": 1.09, "moved_outwards_ang": -0.13, "moved_sideways_ang": 0.0, "neighbours_ang": "2 Y at 3.451, 6 Y at 3.564, 2 Y at 3.686"}], "structure": {"cell_ang": [[3.686, 0.0, 0.0], [0.0, 5.694, 0.0], [0.0, 0.0, 26.3]], "atoms_ang": ["Y 0.000 -1.424 6.354", "Y 1.843 -4.271 7.445", "Y 1.843 -1.424 9.394", "Y 3.686 -4.271 10.499", "Y 3.686 -1.424 12.634", "Y 5.529 -4.271 13.698", "Y 5.529 -1.424 15.833", "Y 7.371 -4.271 16.937", "Y 7.371 -1.424 18.887", "Y 9.214 -4.271 19.977"]}}, "run_times": ["r²SCAN relaxation of the crystal, in VASP (2 atoms): 775 s on 16 vCPUs (AMD EPYC).", "a search of cuts and their faces on the learned potential PET-MAD (10 atoms): 115 s on 16 vCPUs (AMD EPYC).", "r²SCAN relaxation of a slab, in VASP, 3 runs (10 atoms): 563 to 2,149 s each on 16 vCPUs (AMD EPYC, Intel Xeon).", "r²SCAN relaxation of a slab, from a shake, in VASP (10 atoms): 675 s on 16 vCPUs (AMD EPYC).", "r²SCAN single point of a slab, in VASP, 5 runs (10 atoms): 262 to 533 s each on 16 vCPUs (AMD EPYC).", "r²SCAN single point of the closed cell, in VASP (10 atoms): 587 s on 16 vCPUs (AMD EPYC).", "r²SCAN single point of a partly opened cut, in VASP, 10 runs (10 atoms): 420 to 1,349 s each on 16 vCPUs (AMD EPYC, Intel Xeon).", "PBEsol relaxation of the crystal, in VASP (2 atoms): 134 s on 16 vCPUs (Intel Xeon).", "PBEsol single point of the closed cell, in VASP (10 atoms): 380 s on 16 vCPUs (AMD EPYC).", "PBEsol single point of a slab, in VASP, 2 runs (10 atoms): 172 to 375 s each on 16 vCPUs (AMD EPYC).", "PBEsol single point of a partly opened cut, in VASP (10 atoms): 326 s on 16 vCPUs (AMD EPYC).", "RPBE relaxation of the crystal, in VASP (2 atoms): 79 s on 16 vCPUs (Intel Xeon).", "RPBE single point of the closed cell, in VASP (10 atoms): 380 s on 16 vCPUs (AMD EPYC).", "RPBE single point of a slab, in VASP, 2 runs (10 atoms): 245 to 268 s each on 16 vCPUs (Intel Xeon).", "RPBE single point of a partly opened cut, in VASP (10 atoms): 363 s on 16 vCPUs (Intel Xeon).", "r²SCAN+rVV10 single point of the closed cell, in VASP (10 atoms): 501 s on 16 vCPUs (AMD EPYC).", "r²SCAN+rVV10 single point of a slab, in VASP, 2 runs (10 atoms): 626 to 1,437 s each on 16 vCPUs (AMD EPYC).", "r²SCAN+rVV10 single point of a partly opened cut, in VASP (10 atoms): 491 s on 16 vCPUs (AMD EPYC).", "a search of faces in a wider cell on the learned potential PET-MAD, 4 runs (20 to 40 atoms): 167 to 668 s each on 16 vCPUs (AMD EPYC).", "r²SCAN phonons and stiffness of the unstrained crystal, in VASP (36 atoms): 7,077 s on 32 vCPUs (AMD EPYC)."]}